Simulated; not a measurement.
{"material": "Au₅Sn with Pd on 6 of 20 Au sites and Ga on 2 of 4 Sn sites", "family": "alloyed compounds of solder joints and wire bonds", "design": {"compound": "Au5Sn", "pad_additive": "Pd", "pad_percent": 30, "solder_additive": "Ga", "solder_percent": 50}, "formula": "Au7Pd3SnGa", "started_from": "a measured structure of the plain compound (Osada et al., Transactions of the Japan Institute of Metals, 1974; Crystallography Open Database 1510571)", "space_group_of_that_start": "R32", "method": "r²SCAN, at 0 K, with the cell and atoms relaxed and without spin–orbit coupling", "check_against_measurements": {"summary": "For plain compounds the change of volume passed its check against diffraction, where differences between two missed by 1.6 percentage points (root mean square, 106 crystals), or 2.1 for those of Fe and Co (19). So did an additive's effect on it in alloys without Fe or Co, missing by 0.8 in 10 series. The heat was compared with calorimetry on 52 crystals, and on 11 additions, whose effects it missed by 3.7 kJ for each mole of atoms, against a bar of 2.5, and the energy above rivals is unchecked.", "properties": {"change of volume": {"bar": "missed, with an error in an additive's effect of 1.01 percentage points in alloys with Fe or Co, the only ones that missed, against a bar of 1 and 1.7 for predicting no change", "least_change_taken_as_resolved": "2.2 percentage points"}, "heat of reaction": {"bar": "missed, with an error in a change of 11 kJ for each mole of atoms, against a bar of 8 and 27 for predicting no change", "least_change_taken_as_resolved": "11.1 kJ/mol of atoms"}}}, "warnings": "The compound is in the lowest of the ordered structures that were tried, which isn't always the one that is known, and it may form only when hot or under pressure. Most measured compounds of Cu, Ni, Fe and Co give out more heat than is calculated, so a positive heat needn't mean that one doesn't form. The rivals are the elements and a list of binary compounds, calculated in the same way, with no solid solutions or ternary compounds. Phonons aren't tested.", "volume_change_on_forming_from_the_solid_elements_percent": -4.3, "heat_of_formation_kJ_per_mole_of_atoms": -18.14, "energy_above_its_rivals_kJ_per_mole_of_atoms": 6.89, "rivals_lowest_mixture_by_shares_of_the_atoms": {"Au": 0.583, "Pd2Ga": 0.25, "PdSn": 0.167}, "largest_move_of_an_atom_on_relaxing_angstrom": 0.52, "largest_strain_of_the_cells_shape_percent": 4.1, "passes_the_test_of_stability": true, "test_of_stability": "On relaxing, no atom moves by over 0.6 Å and the cell's shape strains by at most 12%. The crystal also lies at most 5 kJ for each mole of atoms above its rivals, or, if the compound without additives already lies above its own rivals, at most 5 kJ more than that.", "volume_cubic_angstrom_per_atom": 17.089, "density_g_per_cm3": 15.276, "structure_before_relaxing": {"cell_angstrom": [[7.4755, 0.0, 0.0], [0.7216, 7.4406, 0.0], [3.3769, 3.0653, 7.4117]], "symbols": ["Au", "Pd", "Au", "Au", "Au", "Ga", "Pd", "Au", "Au", "Au", "Au", "Ga", "Pd", "Au", "Pd", "Au", "Au", "Sn", "Pd", "Pd", "Au", "Au", "Au", "Sn"], "fractional_positions": [[0.25395, 0.25395, 0.8307], [0.24605, 0.24605, 0.1693], [0.58685, 0.41315, 0.5], [0.33157, 0.66842, 0.66315], [0.58157, 0.41842, 0.83685], [0.75, 0.75, 0.5], [0.75395, 0.75395, 0.8307], [0.74605, 0.74605, 0.1693], [0.08685, 0.91315, 0.5], [0.83158, 0.16842, 0.66315], [0.08158, 0.91842, 0.83685], [0.25, 0.25, 0.5], [0.50395, 0.00395, 0.3307], [0.49605, 0.99605, 0.6693], [0.83685, 0.16315, -0.0], [0.58157, 0.41842, 0.16315], [0.83158, 0.16842, 0.33685], [0.0, 0.5, -0.0], [0.00395, 0.50395, 0.3307], [0.99605, 0.49605, 0.6693], [0.33685, 0.66315, -0.0], [0.08158, 0.91842, 0.16315], [0.33158, 0.66842, 0.33685], [0.5, 0.0, -0.0]]}, "structure_after_relaxing": {"cell_angstrom": [[7.5091, -0.0333, -0.0914], [0.693, 7.3795, -0.2714], [3.2837, 2.7582, 7.2595]], "symbols": ["Au", "Pd", "Au", "Au", "Au", "Ga", "Pd", "Au", "Au", "Au", "Au", "Ga", "Pd", "Au", "Pd", "Au", "Au", "Sn", "Pd", "Pd", "Au", "Au", "Au", "Sn"], "fractional_positions": [[0.25682, 0.24993, 0.79583], [0.24057, 0.25638, 0.14857], [0.58969, 0.40667, 0.49413], [0.35332, 0.67161, 0.65012], [0.59354, 0.41466, 0.8277], [0.76759, 0.7177, 0.5343], [0.75056, 0.74535, 0.86488], [0.727, 0.77546, 0.2219], [0.07358, 0.90433, 0.49979], [0.85229, 0.17048, 0.65491], [0.08889, 0.91263, 0.82549], [0.22044, 0.28305, 0.46494], [0.45326, 0.03889, 0.36127], [0.52684, 0.97777, 0.67645], [0.84169, 0.16492, -0.00667], [0.58365, 0.41302, 0.16272], [0.82698, 0.14824, 0.33352], [-0.0068, 0.49196, -0.0011], [-0.00773, 0.50817, 0.32245], [1.00268, 0.50261, 0.66481], [0.33504, 0.65858, -0.00337], [0.09292, 0.92063, 0.15262], [0.32835, 0.66016, 0.33305], [0.50885, 0.00684, 0.02167]]}, "additives_sites": "One ordered arrangement, the lowest that the learned potential PET-MAD found on relaxing candidates. It also gave the starting volume.", "run_times": ["search of arrangements with the learned potential PET-MAD, 2 runs (24 atoms): 105 to 142 s each on 16 vCPUs (AMD EPYC, Intel Xeon).", "r²SCAN relaxation of the cell (24 atoms): 1,751 s on 16 vCPUs (Intel Xeon).", "r²SCAN relaxation of the cell (24 atoms): 998 s on 60 vCPUs (AMD EPYC).", "r²SCAN bands in the DFT code (24 atoms): 129 s on 60 vCPUs (AMD EPYC)."]}